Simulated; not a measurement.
{"formula": "Bi2MnTe4", "space_group": "R-3m", "property": "Bader charges", "method": {"name": "r²SCAN+rVV10, with Bader's analysis of the density", "program": "our DFT code", "known_error": "In our tests on over 100 crystals, our DFT code's and VASP's mean charges of an element differed by 0.01 e in the median, and by about 0.3 e at most, in perchlorates, where our DFT code's match a calculation with all the electrons."}, "notes": ["Sites are numbered by element in the order of the structure's list, and are given only where an element's atoms differ by 0.05 e or more.", "A Bader charge is not an oxidation state: in a salt it's usually smaller, and in an alloy it also counts how the atoms share the space.", "Our own script averages the atoms' charges, and gives any maximum of the density on a bond between two like atoms of a non-metal or metalloid to those atoms.", "The values leave out spin–orbit coupling.", "The remaining notes are on the crystal's structure and ground state.", "Without spin–orbit coupling, the gap in r²SCAN+rVV10 of a compound of Pb, Bi or Po can be far wider than the real one, as it is in PbTe and Bi₂Te₃.", "With spin–orbit coupling a gap in r²SCAN+rVV10 is usually too narrow, so it needn't be nearer the real one than the gap without.", "r²SCAN+rVV10 can choose the wrong magnetic order, or give one to a crystal that really has none."], "values": {"mean_charges_e": {"Bi": 0.77, "Mn": 1.01, "Te": -0.64}, "charges_of_unlike_sites_e": {"Te1": -0.43, "Te2": -0.84}, "mean_basin_volumes_Å3": {"Bi": 26.9, "Mn": 14.6, "Te": 38.8}}, "structure": {"cell": {"a": 4.311, "c": 41.716}, "sites": [["Bi", "6c", 0, 0, 0.4217], ["Mn", "3a", 0, 0, 0], ["Te", "6c", 0, 0, 0.1299], ["Te", "6c", 0, 0, 0.2963]], "relaxed_in": "r²SCAN+rVV10", "starting_structure": "a measured one from the Crystallography Open Database"}, "ground_state": {"method": "r²SCAN+rVV10", "program": "our DFT code", "energy_above_hull_meV_per_atom": 14, "magnetic_order": "antiferromagnetic"}, "run_times": {"this_property": ["Our DFT code, r²SCAN+rVV10 single point with Bader charges (14 atoms, 100 k-points, spin-polarised): 33 s on 16 vCPUs (AMD EPYC)."]}}